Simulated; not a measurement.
{"formula": "LaNi3Cu", "space_group": "Imma", "property": "Bader charges", "method": {"name": "r²SCAN, with Bader's analysis of the density", "program": "our DFT code", "known_error": "In our tests on over 100 crystals, our DFT code's and VASP's mean charges of an element differed by 0.01 e in the median, and by about 0.3 e at most, in perchlorates, where our DFT code's match a calculation with all the electrons."}, "notes": ["Sites are numbered by element in the order of the structure's list, and are given only where an element's atoms differ by 0.05 e or more.", "A Bader charge is not an oxidation state: in a salt it's usually smaller, and in an alloy it also counts how the atoms share the space.", "Our own script averages the atoms' charges, and gives any maximum of the density on a bond between two like atoms of a non-metal or metalloid to those atoms.", "Electrons between the atoms, as in an electride, count as an atom's unless the density has a maximum there."], "caution": "The crystal's structure or ground state is in some doubt; see the notes after the results.", "values": {"mean_charges_e": {"La": 1.49, "Ni": -0.4, "Cu": -0.31}, "charges_of_unlike_sites_e": {"Ni1": -0.29, "Ni2": -0.45}, "mean_basin_volumes_Å3": {"La": 21.5, "Ni": 14.5, "Cu": 15.3}}, "structure": {"cell": {"a": 4.747, "b": 8.208, "c": 8.25}, "sites": [["La", "4e", 0, 0.25, 0.452], ["Ni", "4e", 0, 0.25, 0.8211], ["Ni", "8g", 0.25, 0.5128, 0.25], ["Cu", "4a", 0, 0, 0]], "relaxed_in": "r²SCAN", "starting_structure": "a calculated one from the Alexandria database"}, "ground_state": {"method": "r²SCAN", "program": "our DFT code", "energy_above_hull_meV_per_atom": 65, "magnetic_order": "ferromagnetic", "kind_of_order_is_decided_in_this_method": false}, "notes_on_the_results": {"notes": ["The remaining notes are on the crystal's structure and ground state.", "The magnetic order is undecided, since the lowest states are too close to rank with confidence. DFT often gives a metal weak moments that the real one lacks, so this one's may not be real."]}, "run_times": {"this_property": ["Our DFT code, r²SCAN single point with Bader charges (10 atoms, 540 k-points, spin-polarised): 1.7 min on 16 vCPUs (Intel Xeon)."]}}